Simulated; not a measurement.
{"material": "amorphous Si₇₁Sr₂₉ oxynitride with 59% N", "family": "silicate glasses and oxynitrides", "design": {"base": "Si", "second": "Sr", "second_percent": 29, "third": null, "third_percent": 0, "fourth": null, "fourth_percent": 0, "nitrogen": 59}, "nominal_atomic_percent": {"N": 33.57, "O": 23.33, "Si": 30.6, "Sr": 12.5}, "method": "One cell of this glass, which learned potentials quenched from the melt and DFT then relaxed. One cell's values scatter about the glass's. Springs kept the hot anions from pairing. So fast a quench leaves more disorder than a real glass has, and the composition may really crystallise or unmix. VASP then calculated the cells in r²SCAN+rVV10 at one k-point, without spin. A cell counts as relaxed if no force is over 0.15 eV/Å. A learned potential proposes how the ions follow a strain or a field, and directions in which it slides are pinned. That can leave one cell's modulus a fifth too high. The moduli are Voigt's averages, an upper bound. Neighbours are counted within 1.32 times the cation's usual distance to its three nearest anions, and their means are over the cations. The mean bond length averages each kind of bond's median. The formation energy is from the elements' crystals and molecules, whose runs had their own cutoff and k-meshes, with no correction. The electrons' responses are plain r²SCAN's. The spectrum is of independent electrons on a finer mesh, with the empty bands raised by HSE06's shift. Tauc's line is fitted where α is 30,000 to 200,000 per cm, and no gap is given where it ends well below the cells' lowest transitions. The index is at 633 nm, from ε∞ in a finite field, with that spectrum's dispersion.", "check_against_measurements": {"summary": "Against measurements on dense films and bulk glasses of oxides and oxynitrides, this method's mean error, and its root-mean-square error in a change, were: density 1% low and 5% (45 cases); Young's modulus 18% low and 21% (29 cases); index 1% high and 3% (34 cases); dielectric constant κ 3% low and 37% (76 cases); Tauc gap 13% low and 23% (31 cases, and 1 with no value). Over amorphous materials of all sorts, they were 1% high and 2% for 50 bond lengths, and 1% high and 13% for 53 coordination numbers. No formation energy or thermal conductivity was compared.", "properties": {"density": {"bar": "met", "least_change_taken_as_resolved": "12%"}, "Young's modulus": {"bar": "missed, with an error in a change of 21% (23% among films), against a bar of 11% and 64% for predicting no change", "least_change_taken_as_resolved": "26%"}, "refractive index": {"bar": "missed, with an error in a change of 4.1% among films, against a bar of 3.5% and 19% for predicting no change", "least_change_taken_as_resolved": "7%"}, "dielectric constant κ": {"bar": "missed, with an error in a change of 37% (45% among films), against a bar of 15% and 90% for predicting no change", "least_change_taken_as_resolved": "45%"}, "Tauc gap": {"bar": "missed, with an error in a change of 23%, against a bar of 9% and 39% for predicting no change", "least_change_taken_as_resolved": "26%"}, "mean bond length": {"bar": "missed, with an error in a change of 2.7% among films, against a bar of 2% and 22% for predicting no change", "least_change_taken_as_resolved": "4%"}, "mean coordination number": {"bar": "missed, with an error in a change of 13% (15% among films), against a bar of 10% and 69% for predicting no change", "least_change_taken_as_resolved": "17%"}}}, "atoms_in_the_cell": {"N": 34, "O": 23, "Si": 31, "Sr": 12}, "density_g_per_cm3": 3.433, "youngs_modulus_gpa": 118.718, "mean_coordination": 4.767, "mean_bond_length_angstrom": 2.075, "formation_energy_ev_per_atom": -1.913, "static_dielectric_constant": 10.46, "refractive_index": 1.874, "tauc_gap_ev": 4.501, "bulk_modulus_gpa": 90.276, "shear_modulus_gpa": 46.345, "electronic_dielectric_constant": 3.412, "hse06_gap_between_levels_at_gamma_ev": 3.697, "failures": [], "structure_from_the_learned_potential": {"cubic_cell_side_angstrom": 11.011, "positions_angstrom": {"N": [[3.27, 4.2, 7.011], [10.174, 4.114, 10.36], [3.638, 0.973, 6.357], [4.051, 5.927, 0.712], [3.698, 3.021, 0.78], [6.274, 1.572, 1.53], [3.599, 8.947, 6.39], [6.145, 4.562, 7.901], [0.003, 4.578, 2.101], [6.114, 1.568, 7.689], [0.134, 7.752, 9.428], [10.909, 7.593, 6.622], [8.887, 5.818, 1.457], [1.686, 5.847, 5.41], [9.944, 6.121, 4.276], [3.53, 2.273, 9.123], [8.7, 3.608, 6.843], [1.878, 0.985, 0.393], [5.576, 4.699, 5.236], [1.368, 10.382, 6.184], [3.788, 10.679, 8.478], [9.69, 9.527, 2.766], [7.161, 3.354, 3.325], [8.756, 2.938, 0.985], [6.414, 4.407, 0.831], [10.937, 1.08, 4.172], [6.717, 10.145, 1.577], [9.864, 10.047, 5.687], [10.328, 1.348, 6.975], [6.574, 7.269, 0.707], [0.827, 8.275, 4.36], [7.805, 2.59, 9.316], [4.531, 8.338, 10.201], [1.948, 4.843, 9.474]], "O": [[6.768, 6.006, 3.093], [4.694, 6.576, 7.028], [2.14, 9.358, 10.052], [10.673, 5.551, 8.115], [0.332, 3.154, 8.302], [6.467, 8.314, 6.084], [4.581, 7.562, 4.476], [4.709, 4.338, 2.795], [10.593, 0.815, 1.708], [11.004, 10.323, 8.544], [10.012, 1.351, 9.85], [0.373, 3.579, 5.867], [8.61, 7.226, 8.234], [8.394, 0.06, 8.299], [6.702, 0.1, 10.095], [2.58, 3.478, 4.398], [8.365, 0.768, 3.323], [0.135, 7.318, 2.01], [4.327, 0.15, 11.006], [1.3, 9.787, 2.122], [10.885, 9.926, 0.031], [4.162, 8.266, 1.967], [5.939, 0.076, 4.019]], "Si": [[4.872, 7.947, 6.016], [10.212, 7.137, 8.167], [6.863, 0.405, 2.72], [7.28, 3.332, 7.822], [0.312, 4.508, 9.18], [0.204, 9.093, 5.828], [0.293, 6.732, 5.119], [0.148, 8.77, 2.858], [7.144, 3.04, 1.643], [9.177, 2.681, 10.328], [0.545, 9.326, 9.682], [2.873, 3.736, 8.618], [7.191, 1.05, 8.896], [9.982, 0.54, 8.423], [3.26, 1.736, 10.856], [9.755, 4.376, 0.976], [4.349, 1.209, 7.881], [4.824, 7.491, 0.675], [4.638, 4.387, 1.073], [7.154, 5.879, 1.426], [10.225, 6.019, 2.621], [10.94, 0.373, 5.707], [9.914, 0.178, 3.116], [6.103, 4.599, 3.681], [3.757, 9.772, 9.893], [0.76, 10.955, 0.975], [1.935, 4.214, 5.66], [4.956, 4.919, 6.746], [5.961, 0.207, 0.523], [3.015, 10.46, 6.837], [10.319, 3.04, 7.015]], "Sr": [[1.516, 2.61, 2.389], [9.46, 3.216, 4.096], [1.823, 6.816, 0.15], [2.307, 6.965, 7.616], [3.179, 6.084, 3.383], [6.347, 6.797, 9.125], [4.715, 2.245, 4.624], [7.507, 10.544, 6.005], [7.993, 6.134, 6.047], [3.18, 9.594, 3.829], [6.426, 8.387, 3.247], [8.634, 8.88, 0.505]]}}, "structure_relaxed_by_dft": {"cubic_cell_side_angstrom": 11.019, "positions_angstrom": {"N": [[3.266, 4.186, 7.01], [10.187, 4.125, 10.363], [3.661, 0.952, 6.345], [4.065, 5.938, 0.676], [3.71, 3.025, 0.777], [6.284, 1.58, 1.53], [3.572, 8.929, 6.427], [6.152, 4.563, 7.895], [0.021, 4.607, 2.089], [6.126, 1.572, 7.7], [0.138, 7.742, 9.445], [10.924, 7.598, 6.633], [8.891, 5.815, 1.473], [1.694, 5.851, 5.414], [9.954, 6.114, 4.287], [3.543, 2.27, 9.123], [8.709, 3.609, 6.845], [1.887, 0.982, 0.378], [5.558, 4.703, 5.231], [1.359, 10.388, 6.191], [3.799, 10.689, 8.478], [9.69, 9.553, 2.758], [7.16, 3.364, 3.333], [8.77, 2.949, 0.986], [6.425, 4.413, 0.834], [10.933, 1.09, 4.18], [6.72, 10.153, 1.579], [9.861, 10.056, 5.695], [10.34, 1.347, 6.993], [6.583, 7.285, 0.72], [0.807, 8.28, 4.366], [7.826, 2.594, 9.317], [4.571, 8.381, 10.225], [1.956, 4.844, 9.474]], "O": [[6.771, 6.018, 3.1], [4.681, 6.564, 7.042], [2.154, 9.348, 10.032], [10.69, 5.557, 8.114], [0.341, 3.156, 8.309], [6.45, 8.31, 6.1], [4.564, 7.568, 4.493], [4.71, 4.36, 2.781], [10.614, 0.826, 1.704], [11.002, 10.313, 8.563], [10.023, 1.35, 9.864], [0.377, 3.576, 5.866], [8.615, 7.224, 8.24], [8.404, 0.051, 8.316], [6.714, 0.111, 10.109], [2.579, 3.485, 4.385], [8.375, 0.794, 3.308], [0.123, 7.337, 2.018], [4.338, 0.166, 11.006], [1.305, 9.803, 2.14], [10.912, 9.922, 0.04], [4.167, 8.259, 1.983], [5.961, 0.07, 4.027]], "Si": [[4.851, 7.939, 6.041], [10.223, 7.143, 8.175], [6.875, 0.412, 2.717], [7.285, 3.326, 7.82], [0.32, 4.512, 9.183], [0.194, 9.101, 5.836], [0.298, 6.733, 5.126], [0.138, 8.787, 2.866], [7.156, 3.049, 1.65], [9.191, 2.687, 10.34], [0.554, 9.319, 9.695], [2.876, 3.731, 8.622], [7.205, 1.053, 8.906], [9.993, 0.535, 8.434], [3.272, 1.739, 10.854], [9.772, 4.385, 0.972], [4.362, 1.21, 7.876], [4.833, 7.506, 0.676], [4.651, 4.397, 1.058], [7.162, 5.887, 1.427], [10.229, 6.031, 2.628], [10.937, 0.377, 5.712], [9.923, 0.194, 3.111], [6.098, 4.609, 3.683], [3.767, 9.79, 9.896], [0.772, 10.965, 0.98], [1.938, 4.215, 5.661], [4.951, 4.907, 6.747], [5.967, 0.211, 0.528], [3.009, 10.461, 6.845], [10.334, 3.038, 7.022]], "Sr": [[1.517, 2.629, 2.367], [9.472, 3.235, 4.104], [1.812, 6.784, 0.17], [2.293, 6.95, 7.639], [3.181, 6.085, 3.379], [6.349, 6.81, 9.131], [4.705, 2.242, 4.594], [7.483, 10.544, 6.026], [7.997, 6.13, 6.039], [3.168, 9.585, 3.871], [6.414, 8.401, 3.268], [8.629, 8.913, 0.489]]}}, "run_times": ["melt and quench on the learned potential PET-MAD-S 1.6 (with VASP's single points, to correct its pressure), 6 runs (100 to 102 atoms): 6,196 to 7,216 s each on 4 vCPUs (AMD EPYC).", "r²SCAN+rVV10 relaxation in VASP, 6 runs (100 to 102 atoms): 306 to 831 s each on 16 vCPUs (AMD EPYC, Intel Xeon).", "r²SCAN response to a field in VASP, 4 runs (100 to 102 atoms): 547 to 1,784 s each on 16 vCPUs (AMD EPYC, Intel Xeon).", "r²SCAN+rVV10 force constants in VASP, 4 runs (100 to 102 atoms): 424 to 631 s each on 16 vCPUs (AMD EPYC, Intel Xeon).", "r²SCAN+rVV10 elastic constants in VASP, 6 runs (100 to 102 atoms): 463 to 987 s each on 16 vCPUs (AMD EPYC).", "HSE06 levels in VASP, 4 runs (100 to 102 atoms): 143 to 281 s each on 16 vCPUs (AMD EPYC, Intel Xeon).", "r²SCAN optical spectrum in VASP, 4 runs (100 to 102 atoms): 493 to 1,038 s each on 16 vCPUs (AMD EPYC)."]}